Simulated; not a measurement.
{"material": "amorphous SiO₂/largely crystalline HfO₂ with an oxide layer of 50% Ba and 50% Dy", "family": "dipole layers between amorphous silica and largely crystalline hafnia", "design": {"dopant": "Dy", "codopant": "Ba", "share": 50}, "added_cations_1e14_per_cm2": {"Ba": 3.63, "Dy": 3.63}, "method": "Learned potentials made this structure. NEP89 quenched the two films, and PET-MAD relaxed them, and then, with every mass set to 25 u, melted the middle of the stack at 5000 K, held it at 3200 K for 4.5 ps, cooled it to 1400 K in 9 ps and then to 100 K, and relaxed it. r²SCAN in our DFT code at 500 eV (PAW, Γ point, dipole correction) then relaxed it for up to 12 steps, towards 0.12 eV/Å. Atoms tagged 0 stayed where the potentials put them, and those tagged 2 moved as one body. The undoped stacks' and crystalline oxides' values were calculated beforehand in our DFT code, with the same PAW files. A threshold shift is the vacuum step of a blank, which is the same stack with a layer of HfO₂, less this stack's. The learned potential is poor for open 4f shells, so it melted Y in place of Dy, and only the DFT relaxation tells the two apart. There Dy is trivalent, with its 4f electrons held in the core, so their levels are left out of the gap.", "check_against_measurements": "This method missed its check: for six elements, differences between mean shifts were 0.32 V off, where 0.25 was allowed and predicting no change gives 0.44. That supports a large change's direction, and not its size. The other quantities are unchecked. No measured shift was compared for Ba. Measured with Dy alone, in other stacks: about −0.25 V from a 1 nm cap, of which an unknown share reached the interface (Van Elshocht et al., Journal of Vacuum Science and Technology B 27, 209, 2009).", "limits": "There is no silicon channel, gate metal or fixed charge, and the layer was put at the interface by hand. The potentials have no explicit long-range electrostatics. PET-MAD's energies favour large dipoles more than r²SCAN's do, so it probably exaggerates differences between layers. The slab's free faces can set its gap. The melt's height is fixed by an assumed volume for each oxide, which the added thickness mostly repeats.", "note": "This is one small glass. Its step scatters from glass to glass by 0.6 to 1.2 V, depending on the layer, so only the mean of many is a prediction. A state's shares are as our DFT code divides it among the atoms, and another division would give other shares.", "caution": "Some of these results are doubtful; see the notes after them.", "zero_of_the_shifts": "The blank only adds HfO₂ to HfO₂, which should shift nothing, yet its vacuum step lies 0.26 ± 0.05 V from that of the stack with no layer, for an unknown cause. So the zero of these shifts is unsure by about that much, and those from the blank were mostly more negative than the measured ones.", "threshold_shift_of_all_cells_V": {"mean": -0.98, "standard_error": 0.08, "cells": 128, "mean_from_the_stack_with_no_layer": -0.715}, "r2SCAN": {"vacuum_step_hafnia_less_silica_eV": -0.137, "slab_gap_eV": 4.055, "highest_filled_state_shares": {"O": 0.96, "Si": 0.0, "Hf": 0.04, "Ba": 0.0, "Dy": 0.0}, "lowest_empty_state_shares": {"O": 0.62, "Si": 0.13, "Hf": 0.08, "Ba": 0.11, "Dy": 0.06}, "threshold_shift_V": -0.917, "largest_force_left_eV_per_angstrom": 0.236, "dopants": {"Ba": {"effective_coordination_number": 4.97, "oxygen_bond_angstrom": 2.681, "share_of_its_oxygens_on_Si": 0.47, "share_of_its_oxygens_on_Hf": 0.63}, "Dy": {"effective_coordination_number": 5.26, "oxygen_bond_angstrom": 2.215, "share_of_its_oxygens_on_Si": 0.21, "share_of_its_oxygens_on_Hf": 0.74}}, "Si_O_Si_bridges": 43, "oxygens_on_one_Si": 9, "O_O_bonds": 0}, "structure_from_the_learned_potentials": {"cell_angstrom": [10.5, 10.5, 29.0], "elements": "O Si O O O Si Si Si Si O O Si O O Si O O Si O O O Si O O O O O Si Si Si O O O O O Si O Si O Si O O O Si Si O O O Si Si O O Si O Si O O O O O O Si O O Si O O O O O O Si Hf O O Hf O Hf O Hf O O Hf O Hf O O O O O Hf Hf Hf O O Hf O O O Hf O Hf O Hf O O O O Hf Hf Hf Hf O Hf O O O Hf O O O O O Hf O Hf O O O O Hf O O O O Hf O O O O O Hf O O Ba Ba O O O O Ba Dy O O Dy Ba O O O Dy Dy O", "tags": "000101101000011110101101111000110100010111000001100111101000011001010111222211211122221111112221221122221111221112222112212122111112211121222211111111111111111111", "positions_angstrom": [[9.705, 2.914, 5.131], [5.353, 4.503, 6.542], [2.316, 9.972, 5.655], [6.193, 3.8, 10.482], [0.91, 6.389, 7.471], [9.648, 6.954, 11.588], [4.833, 0.079, 11.636], [0.956, 6.766, 5.872], [2.157, 7.264, 11.491], [6.154, 0.969, 7.737], [7.594, 1.298, 5.569], [10.492, 2.656, 8.281], [0.578, 3.699, 7.186], [7.264, 9.144, 9.326], [4.962, 2.728, 10.769], [1.842, 7.297, 9.906], [1.47, 10.136, 10.408], [9.18, 1.547, 5.907], [5.03, 10.146, 10.069], [6.654, 5.392, 6.162], [0.94, 3.124, 14.333], [1.713, 0.271, 11.902], [1.204, 1.643, 8.659], [0.971, 1.697, 11.977], [8.705, 6.78, 12.827], [5.403, 9.681, 12.83], [9.854, 5.749, 10.524], [7.882, 5.614, 7.168], [3.874, 9.891, 6.192], [2.011, 6.292, 8.657], [8.904, 7.916, 10.358], [6.544, 6.373, 9.85], [5.508, 2.968, 6.024], [3.255, 8.315, 11.88], [10.183, 0.298, 5.558], [0.75, 9.684, 6.121], [4.953, 0.424, 5.489], [7.549, 7.552, 9.315], [9.308, 1.839, 7.506], [3.816, 4.817, 12.657], [9.601, 10.495, 9.483], [3.86, 3.608, 11.547], [0.666, 5.363, 5.049], [6.073, 1.426, 6.171], [3.725, 6.947, 6.354], [9.153, 5.271, 6.323], [5.13, 4.514, 8.163], [1.691, 4.87, 9.458], [0.385, 4.499, 10.401], [10.303, 4.247, 5.864], [4.221, 5.457, 5.897], [10.017, 3.369, 9.63], [0.687, 0.117, 9.081], [1.279, 10.039, 13.246], [6.335, 4.82, 9.248], [3.804, 10.355, 7.756], [0.608, 4.132, 11.943], [2.442, 7.147, 5.418], [4.506, 8.368, 6.117], [0.769, 9.697, 7.754], [0.193, 8.203, 5.655], [8.51, 9.668, 10.316], [8.276, 10.085, 11.774], [7.91, 7.113, 7.818], [4.909, 0.551, 8.706], [3.32, 0.597, 11.98], [7.689, 4.542, 8.389], [4.464, 2.005, 9.405], [3.37, 6.848, 7.951], [5.61, 1.583, 11.753], [5.148, 5.735, 12.732], [0.22, 2.824, 12.876], [0.913, 6.567, 23.512], [0.904, 2.565, 21.944], [0.912, 5.09, 22.129], [4.41, 1.313, 23.525], [2.702, 8.888, 20.24], [9.432, 0.232, 17.314], [2.662, 5.417, 23.945], [0.168, 2.727, 19.334], [7.731, 9.834, 17.938], [9.174, 6.802, 19.186], [6.16, 3.976, 22.419], [6.162, 0.165, 23.951], [0.909, 1.31, 23.524], [7.908, 10.344, 22.13], [5.964, 9.344, 20.304], [2.544, 5.314, 16.458], [1.261, 5.803, 19.621], [2.614, 5.843, 12.193], [2.565, 4.869, 18.53], [2.407, 10.179, 18.57], [7.911, 6.566, 23.515], [4.407, 7.814, 21.937], [0.91, 10.345, 22.123], [0.612, 4.488, 15.781], [2.659, 2.607, 23.899], [7.906, 2.566, 21.939], [9.093, 2.171, 18.381], [7.706, 3.066, 16.933], [6.163, 7.856, 23.892], [7.91, 1.315, 23.523], [4.412, 10.341, 22.136], [2.66, 3.975, 22.423], [6.19, 3.973, 20.302], [6.296, 3.688, 15.549], [4.588, 8.888, 18.096], [9.843, 9.365, 15.942], [6.16, 9.228, 22.42], [9.66, 9.231, 22.409], [5.738, 0.102, 17.771], [4.574, 4.709, 15.885], [5.518, 0.259, 15.903], [4.411, 6.561, 23.52], [2.654, 7.859, 23.89], [9.653, 2.611, 23.901], [7.906, 7.816, 21.93], [0.613, 7.619, 19.778], [0.195, 6.349, 15.328], [9.662, 5.421, 23.943], [4.41, 5.09, 22.13], [7.519, 4.791, 17.958], [9.661, 7.862, 23.88], [4.654, 7.808, 19.844], [4.407, 2.562, 21.94], [2.659, 9.227, 22.415], [6.305, 2.02, 18.204], [4.301, 3.808, 17.779], [4.037, 0.926, 18.902], [6.442, 6.778, 19.751], [7.8, 5.238, 19.801], [9.662, 0.167, 23.941], [6.161, 5.415, 23.943], [9.517, 4.064, 20.284], [3.768, 6.462, 18.65], [4.764, 2.775, 19.478], [2.656, 0.164, 23.944], [2.854, 3.515, 20.022], [7.91, 5.094, 22.128], [0.913, 7.816, 21.926], [6.158, 2.607, 23.894], [9.659, 3.978, 22.424], [0.917, 3.702, 17.765], [9.838, 9.172, 20.302], [8.451, 6.789, 16.517], [7.547, 4.536, 13.186], [8.531, 1.395, 16.054], [1.368, 8.332, 18.101], [2.649, 10.057, 16.663], [9.153, 4.215, 15.964], [7.56, 0.571, 13.87], [4.542, 7.74, 13.522], [2.776, 8.032, 14.687], [3.68, 4.132, 14.145], [0.664, 8.35, 14.447], [3.283, 0.988, 14.785], [9.15, 2.619, 13.028], [0.604, 7.533, 12.113], [5.045, 6.592, 15.651], [3.212, 7.706, 16.762], [7.881, 8.544, 19.76], [0.718, 0.779, 18.594]]}, "structure_after_r2SCAN": {"cell_angstrom": [10.5, 10.5, 29.0], "elements": "O Si O O O Si Si Si Si O O Si O O Si O O Si O O O Si O O O O O Si Si Si O O O O O Si O Si O Si O O O Si Si O O O Si Si O O Si O Si O O O O O O Si O O Si O O O O O O Si Hf O O Hf O Hf O Hf O O Hf O Hf O O O O O Hf Hf Hf O O Hf O O O Hf O Hf O Hf O O O O Hf Hf Hf Hf O Hf O O O Hf O O O O O Hf O Hf O O O O Hf O O O O Hf O O O O O Hf O O Ba Ba O O O O Ba Dy O O Dy Ba O O O Dy Dy O", "tags": "000101101000011110101101111000110100010111000001100111101000011001010111222211211122221111112221221122221111221112222112212122111112211121222211111111111111111111", "positions_angstrom": [[9.705, 2.914, 5.131], [5.353, 4.503, 6.542], [2.316, 9.972, 5.655], [6.184, 3.801, 10.449], [0.91, 6.389, 7.471], [9.614, 6.999, 11.569], [4.907, 0.122, 11.626], [0.956, 6.766, 5.872], [2.097, 7.342, 11.464], [6.154, 0.969, 7.737], [7.594, 1.298, 5.569], [10.492, 2.656, 8.281], [0.578, 3.699, 7.186], [7.239, 9.167, 9.159], [4.924, 2.758, 10.72], [1.799, 7.317, 9.867], [1.468, 10.185, 10.4], [9.18, 1.547, 5.907], [5.084, 10.171, 10.063], [6.654, 5.392, 6.162], [1.001, 3.339, 14.256], [1.744, 0.34, 11.872], [1.204, 1.643, 8.659], [1.192, 1.862, 11.958], [8.62, 6.731, 12.756], [5.503, 9.724, 12.794], [9.81, 5.849, 10.414], [7.882, 5.614, 7.168], [3.874, 9.891, 6.192], [2.011, 6.292, 8.657], [8.794, 8.012, 10.403], [6.516, 6.4, 9.813], [5.508, 2.968, 6.024], [3.26, 8.369, 11.725], [10.183, 0.298, 5.558], [0.75, 9.684, 6.121], [4.953, 0.424, 5.489], [7.527, 7.584, 9.294], [9.308, 1.839, 7.506], [3.817, 4.881, 12.524], [9.598, 10.506, 9.45], [3.796, 3.659, 11.427], [0.666, 5.363, 5.049], [6.073, 1.426, 6.171], [3.725, 6.947, 6.354], [9.153, 5.271, 6.323], [5.13, 4.514, 8.163], [1.677, 4.876, 9.449], [0.322, 4.575, 10.35], [10.303, 4.247, 5.864], [4.221, 5.457, 5.897], [9.99, 3.399, 9.604], [0.68, 0.122, 9.073], [1.163, 10.135, 13.167], [6.332, 4.839, 9.238], [3.804, 10.355, 7.756], [0.471, 4.245, 11.906], [2.442, 7.147, 5.418], [4.506, 8.368, 6.117], [0.769, 9.697, 7.754], [0.193, 8.203, 5.655], [8.399, 9.76, 10.206], [7.96, 10.353, 11.549], [7.91, 7.113, 7.818], [4.909, 0.551, 8.706], [3.367, 0.558, 11.967], [7.689, 4.542, 8.389], [4.435, 2.004, 9.371], [3.37, 6.848, 7.951], [5.571, 1.665, 11.748], [5.185, 5.731, 12.535], [0.284, 2.894, 12.842], [0.857, 6.973, 23.142], [0.849, 2.97, 21.574], [0.857, 5.496, 21.759], [4.355, 1.719, 23.155], [2.602, 9.238, 19.851], [9.451, 0.59, 17.253], [2.607, 5.822, 23.575], [0.248, 3.072, 19.166], [7.688, 10.25, 17.739], [9.182, 7.146, 18.86], [6.104, 4.382, 22.048], [6.107, 0.57, 23.581], [0.853, 1.716, 23.154], [7.853, 10.749, 21.76], [5.913, 9.74, 19.895], [2.635, 5.582, 16.198], [1.354, 6.229, 19.359], [2.602, 5.913, 12.144], [2.56, 5.188, 18.264], [2.427, 10.449, 18.105], [7.855, 6.972, 23.145], [4.352, 8.219, 21.567], [0.855, 10.751, 21.753], [0.62, 4.83, 15.584], [2.604, 3.012, 23.529], [7.85, 2.972, 21.569], [9.115, 2.477, 18.258], [7.774, 3.341, 16.747], [6.108, 8.262, 23.522], [7.854, 1.72, 23.153], [4.356, 10.747, 21.766], [2.605, 4.38, 22.053], [6.129, 4.374, 19.953], [6.327, 3.792, 15.349], [4.42, 9.28, 17.781], [9.639, 9.669, 15.863], [6.105, 9.634, 22.05], [9.604, 9.636, 22.039], [5.746, 0.441, 17.629], [4.67, 4.872, 15.692], [5.577, 0.574, 15.752], [4.356, 6.966, 23.15], [2.599, 8.265, 23.52], [9.597, 3.016, 23.531], [7.851, 8.222, 21.56], [0.613, 8.001, 19.386], [0.262, 6.726, 15.252], [9.606, 5.827, 23.573], [4.354, 5.496, 21.76], [7.5, 5.135, 17.626], [9.605, 8.267, 23.51], [4.624, 8.166, 19.523], [4.352, 2.968, 21.57], [2.604, 9.633, 22.045], [6.309, 2.347, 18.049], [4.289, 4.079, 17.552], [3.953, 1.276, 18.526], [6.419, 7.154, 19.418], [7.782, 5.609, 19.455], [9.606, 0.572, 23.57], [6.105, 5.82, 23.573], [9.521, 4.463, 19.94], [3.875, 6.709, 18.397], [4.73, 3.072, 19.246], [2.6, 0.57, 23.574], [2.727, 3.798, 19.727], [7.854, 5.499, 21.757], [0.857, 8.221, 21.556], [6.102, 3.013, 23.524], [9.603, 4.384, 22.054], [0.882, 4.09, 17.541], [9.825, 9.59, 19.877], [8.368, 7.039, 16.021], [7.585, 4.405, 13.007], [8.673, 1.734, 15.899], [1.423, 8.561, 17.635], [2.352, 10.346, 16.128], [9.158, 4.508, 15.67], [7.795, 0.426, 13.942], [4.632, 7.778, 13.266], [2.963, 8.125, 14.47], [3.732, 4.198, 14.013], [0.956, 8.896, 14.902], [3.464, 1.429, 14.543], [9.253, 2.512, 12.991], [0.555, 7.588, 12.046], [5.225, 6.737, 15.457], [3.428, 7.811, 16.484], [7.868, 8.863, 19.415], [0.805, 1.143, 18.334]]}, "notes_on_the_results": {"known_limit": "Where our DFT code holds a lanthanide's 4f shell in the core, it uses pslibrary's PAW files with an added f projector. That projector was set by agreement with VASP, so a repeat in VASP isn't wholly independent. "}, "run_times": ["melt and quench of 2 cells with the learned potential PET-MAD, 64 runs (162 atoms): 2,044 to 5,319 s each on 4 vCPUs (AMD EPYC, Intel Xeon).", "r²SCAN relaxation in our DFT code, 128 runs (162 atoms): 120 to 1,355 s each on 16 vCPUs (AMD EPYC, Intel Xeon).", "HSE06 single point in our DFT code, 4 runs (162 atoms): 487 to 841 s each on 16 vCPUs (AMD EPYC)."]}